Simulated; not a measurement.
{"formula": "Y2RuIrGa4", "space_group": "Amm2", "property": "orbital make-up of the electronic states", "method": {"name": "r²SCAN, with Löwdin's projections of the states", "program": "our DFT code", "known_error": "In our tests on 61 crystals, our DFT code and VASP agreed within 0.05 eV on a centre and 1 point on a share nine times in ten, but another choice of orbitals often changes a share by 10 to 60% of itself, and typically moves a centre by 0.1 eV, or by 0.3 for an early metal's d and 0.7 for a metal's p."}, "notes": ["Our DFT code projects the states on free atoms' orbitals, made orthogonal by Löwdin's method, and our own script averages over energy, so counts and shares are approximate.", "A shell's centre is the mean energy of the middle 80% of its filled states, over all its element's atoms, and its marks are the means around their 10% and 90% points. Its count includes its share of the bonds, so a formally empty shell has one too.", "Energies are from the Fermi level, and states are counted down to −12 eV, or −17 for Y 4d, Ga 4s and Ga 4p. A shell may have gaps between its marks, so its centre is a mean and needn't be a level. Weight in a distant band can pull a mark far out, and the centre too.", "Densities of states are of both spins, and are converged to about 5%, except beside narrow peaks and in dips. Those at the Fermi level are averaged over about 0.1 eV, so beside a steep edge they take in its tail.", "The rest of the states lies in shells that aren't named, such as most elements' outer s, or in no orbital, as between the atoms. Most metals' empty p shells aren't projected on, so their neighbours' counts and shares take in part of that weight.", "The d shell of Y is wide enough to take in part of the neighbours' states, so its weight in the filled states and at the Fermi level can be too high.", "These states are calculated without spin–orbit coupling, which would split Ir 5d."], "structure": {"cell": {"a": 6.721, "b": 4.276, "c": 10.151}, "sites": [["Y", "2a", 0, 0, 0], ["Y", "2b", 0.5, 0, 0.1582], ["Ru", "2a", 0, 0, 0.2822], ["Ir", "2b", 0.5, 0, 0.8735], ["Ga", "4c", 0.1939, 0, 0.7159], ["Ga", "4c", 0.3052, 0, 0.4382]], "relaxed_in": "r²SCAN", "starting_structure": "a calculated one from the Open Quantum Materials Database"}, "values": {"filled_shells": {"Y 4d": {"electrons_per_atom": 2.0, "centre_eV": -2.67, "lower_mark_eV": -6.9, "upper_mark_eV": -0.3}, "Ru 4d": {"electrons_per_atom": 7.5, "centre_eV": -1.94, "lower_mark_eV": -4.0, "upper_mark_eV": -0.6}, "Ir 5d": {"electrons_per_atom": 8.1, "centre_eV": -2.73, "lower_mark_eV": -4.6, "upper_mark_eV": -1.0}, "Ga 4s": {"electrons_per_atom": 1.1, "centre_eV": -6.79, "lower_mark_eV": -9.0, "upper_mark_eV": -2.6}, "Ga 4p": {"electrons_per_atom": 2.2, "centre_eV": -3.04, "lower_mark_eV": -7.1, "upper_mark_eV": -0.5}}, "states_at_the_fermi_level_per_eV_per_atom": 0.7, "mean_states_per_eV_per_atom_in_ranges_from_the_fermi_level": {"−1.5 to 0 eV": 0.7, "−0.3 to 0 eV": 0.65, "0 to 0.3 eV": 0.67, "0 to 1.5 eV": 0.37}, "shares_at_the_fermi_level_percent": {"Ga 4p": 33, "Y 4d": 28, "Ru 4d": 20, "Ir 5d": 10, "Ga 4s": 3, "the rest": 6}, "states_at_the_fermi_level_per_eV_per_atom_of_its_element": {"Y 4d": 0.78, "Ru 4d": 1.13, "Ir 5d": 0.58, "Ga 4s": 0.043, "Ga 4p": 0.46}}, "ground_state": {"method": "r²SCAN", "program": "our DFT code", "energy_above_hull_meV_per_atom": 54, "magnetic_order": "none"}, "notes_on_the_results": {"notes": ["Within 1.5 eV of the Fermi level the density of states, per eV and atom and averaged over about 0.1 eV, is highest (0.84) at −1.05 eV. Within 1.5 eV of the Fermi level it is lowest (0.15) at +1.45 eV."]}, "run_times": {"this_property": ["Our DFT code, r²SCAN single point with density of states (8 atoms, 486 k-points, 2,890-point k-mesh for the density of states): 50 s on 16 vCPUs (AMD EPYC)."]}}